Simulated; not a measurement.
{"formula": "Ni6GaAs", "space_group": "P4/mmm", "property": "relaxed structure and formation energy", "method": {"name": "r²SCAN", "program": "dft", "known_error": "On magnetic metals in our tests, it missed measured formation enthalpies by 0.08 eV per atom and volumes by 2% on average. Its competing phases and elements may have used any of our builds. Put on one zero, their energies agreed within 0.13 meV per atom in nine of ten, but about one magnetic run in fifty ended in another state."}, "notes": ["A learned potential took the relaxation's first steps, and DFT finished it. No distortion of lower symmetry was looked for, except any that an order of spins or orbitals brings, so the crystal may be unstable against one.", "The hull is built from a list of measured and predicted phases of these elements, in the same method. Most of those were relaxed by a learned potential and then loosely by DFT, which in a few left the potential's cell as it was.", "In our tests the cohesive energies of 22 transition metals missed by 0.4 eV per atom on average, and a compound carries its elements' errors in proportion.", "The states at the Fermi level are averaged over about 0.1 eV.", "A label such as Ni1 counts that element's sites, in the structure's order.", "Our list of phases has no other structure of this formula, so none was compared."], "caution": "Some of these results are doubtful; see the notes after them.", "values": {"formation_energy_eV_per_atom": -0.224, "energy_above_hull_meV_per_atom": 25, "cohesive_energy_eV_per_atom": 4.43, "band_gap_eV": 0.0, "states_at_fermi_level_per_eV_per_atom": 0.56, "unenhanced_sommerfeld_coefficient_mJ_per_K2_per_mol_of_atoms": 1.33, "density_g_per_cm3": 9.31, "volume_Å3_per_atom": 11.08, "magnetic_order": "ferromagnetic", "kind_of_order_is_decided_in_this_method": false, "net_moment_μB_per_formula_unit": 0.46, "dimensions_of_bonding": 3, "is_polar": false, "nearest_neighbours_Å": {"Ni–As": 2.5, "Ni–Ga": 2.5, "Ni–Ni": 2.5}, "neighbours": {"Ni1": "4 Ga at 2.50 Å and 8 Ni at 2.51 Å [cuboctahedron]", "Ni2": "8 Ni at 2.50 Å and 4 As at 2.50 Å", "Ni3": "8 Ni (6 at 2.50 and 2 at 2.51 Å), 2 As at 2.50 Å and 2 Ga at 2.51 Å", "Ga": "12 Ni (4 at 2.50 and 8 at 2.51 Å) [cuboctahedron]", "As": "12 Ni at 2.50 Å [AsNi₁₂ cuboctahedron]"}, "shortest_distances_of_other_pairs_Å": {"Ga–Ga": 3.53}, "lowest_mixture_of_other_formulas": [{"formula": "Ni5GaAs", "space_group": "P4/mmm", "share_of_atoms": 0.875, "formation_energy_eV_per_atom": -0.284, "structure_is_by_analogy": true}, {"formula": "Ni", "share_of_atoms": 0.125}], "energy_above_that_mixture_meV_per_atom": 25}, "structure": {"cell": {"a": 3.534, "c": 7.096}, "sites": [["Ni", "1a", 0, 0, 0], ["Ni", "1b", 0, 0, 0.5], ["Ni", "4i", 0, 0.5, 0.2516], ["Ga", "1c", 0.5, 0.5, 0], ["As", "1d", 0.5, 0.5, 0.5]], "relaxed_in": "r²SCAN", "before_relaxation": {"source": "a calculated one, made by putting other elements into a structure from the Materials Project or the Crystallography Open Database and relaxing it with the learned potential PET-OMat", "space_group": "P4/mmm", "cell": {"a": 3.573, "c": 7.154}, "sites": [["Ni", "1a", 0, 0, 0], ["Ni", "1b", 0, 0, 0.5], ["Ni", "4i", 0, 0.5, 0.2519], ["Ga", "1c", 0.5, 0.5, 0], ["As", "1d", 0.5, 0.5, 0.5]]}}, "notes_on_the_results": {"notes": ["Through its 4 As, Ni2 shares edges with 12 Ni, and corners with 20 Ni (Ni–As–Ni 120 to 180°). Through its 2 As, Ni3 shares edges with 3 Ni, and corners with 16 Ni (Ni–As–Ni 60 to 180°). That count leaves out Ga.", "The formation energy is relative to ferromagnetic fcc Ni, α-Ga and black As (not its usual form).", "The relaxed crystal is itself among the listed phases, one from Alexandria.", "The magnetic order is undecided, since the lowest states are too close to rank with confidence. DFT often gives a metal weak moments that the real one lacks, so this one's may not be real."]}, "run_times": {"relaxation_and_ground_state": ["The learned potential PET-OMat, first guess at the structure, which DFT may not use (8 atoms): 10 s on 4 vCPUs (AMD EPYC).", "r²SCAN single point, 13 runs: from 9 s (8 atoms, 384 k-points, light settings) to 38 s (16 atoms, 196 k-points, spin-polarised, light settings) on 4 vCPUs (AMD EPYC), summing to 4.1 min.", "r²SCAN single point (16 atoms, 192 k-points, spin-polarised, light settings): 45 s on 16 vCPUs (AMD EPYC).", "r²SCAN relaxation (8 atoms, 432 k-points, 6 steps): 14 s on 4 vCPUs (AMD EPYC).", "r²SCAN single point with band energies (8 atoms, 968 k-points, bands at 242 k-points, spin-polarised): 15 s on 16 vCPUs (AMD EPYC).", "Together these used 34 vCPU-minutes."]}}